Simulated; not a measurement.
{"film": "amorphous In–Zn oxide (In:Zn = 1:2)", "defect": "an oxygen vacancy", "method": "Plane-wave PAW DFT in VASP 6.6.1, with the potentials In_d, Ga_d_GW, Zn, O and H, at 450 eV, in a periodic amorphous cell of about 72 metal atoms, made self-consistent at the one k-point (¼, ¼, ¼). Each run begins with a rough one in PBEsol, which in a charged cell gives a BRMIX warning, as it starts from neutral atoms. Every run is a single point at a structure that r²SCAN relaxed in our DFT code, in a cell that a learned potential had quenched. A defect's structure is a minimum from a search about one site. It needn't be the lowest there, nor its charge the stable one. The cell has one defect for about 100 O, and a uniform background cancels any charge. Its O are matched to the perfect film's by the least movement, which also names any vacant site, and a distance from the defect is from the nearest of that site and its H. r²SCAN and LAK are meta-GGAs, and HSE06 is a screened hybrid. A shift is a core electron's binding energy, as XPS sees it, less its element's mean in the perfect cell. An initial-state shift has no hole, and is that of the depth of r²SCAN's 1s level, for the metals too. A shift with the hole comes from the cost in total energy of taking an electron from one atom's O 1s, In 3d, Ga 2p or Zn 2p shell and out of the cell, while the valence electrons relax, without spin, and the atoms and the other core electrons are held. That cost less the 1s level's depth is set against its mean over eight O, or two atoms of that metal, drawn at random from the perfect cell, and the difference is added to the initial-state shift. A defect's cell is aligned with the perfect one on the levels of the half of the atoms that lie furthest from the defect. The atoms described are any hydroxyl's O, the nearest metal to any H on metal and, where electrons are trapped, the nearby metal or pair of metals whose spheres gain most s electrons in r²SCAN. Beside an H, those must also match the metals that hold the electrons in our DFT code. If that leaves no O or no metal, the most changed one is added, which is that within 4 Å whose 1s level the defect moves most, up or down. In, Ga and Zn count as bonded to O within 2.65, 2.35 and 2.5 Å, and to H within 2.45, 2.2 and 2.25, and H to O within 1.3.", "film's_making": "The film is modelled by 7 cubic, periodic and stoichiometric cells of 156 atoms, with no surface and no hydrogen of their own. A learned potential cooled each from a melt, at 10 K/ps from 1,900 to 700 K, at no pressure. 1 more of this film's cells was dropped for beginning to crystallise. r²SCAN relaxed the cells to zero pressure, though a cube keeps a shear stress of about 1 GPa, and aged them: it put a vacancy (neutral, and +2) or a proton at each O, or a hydride beside each metal atom, relaxed, undid that and relaxed again, and kept any form that was over 0.04 eV lower with no O–O or metal–metal bond. A wider search can still find lower ones. A sputtered or ALD film isn't made so, and its structure may differ.", "known_errors": "An initial-state shift can have the wrong sign beside a defect: in our first 450 or so defects, r²SCAN's hole added 0.4 to 1.0 eV at a hydroxyl, and took 0.3 to 1.0 eV from a metal with trapped electrons, 0.2 ± 0.1 from a hydride's metal and 0.1 ± 0.2 from an O beside a vacancy. Beside a charged defect that was alone, with no free carriers, the shifts would be roughly 0.2 eV higher for each positive charge and lower for each negative one, which can be 100% of them, and that isn't added. The few drawn atoms leave the zero of the shifts with a hole unsure by about 0.04 eV, or 8% of a shift of 0.5 eV. In five defects' cells, a cutoff of 600 eV or four k-points moved r²SCAN's shifts by at most 0.01 eV, or 2% of their mean size. Between gases, such shifts were within about 5% of those of PySCF with all electrons, though each metal had only two or three gases. No larger cell was tried, and no second code has repeated a film.", "lab_check": "Against hydroxyls' measured O 1s shifts in eight crystalline hydroxides and oxyhydroxides, r²SCAN's were 14% (0.16 eV) off on average, mostly too small, which passes our bar of 25%. LAK's and HSE06's were 12% off. In amorphous InGaZnO₄, ZnGa₂O₄ and ZnAl₂O₄, seven separations of O 1s from a metal's line, less the same in that metal's own oxide, were 92% (0.23 eV) off in r²SCAN, which misses that bar, though the sources themselves scatter by 0.1 to 0.3 eV. The shifts of metal–metal bonds in GaSe and InSe had the right sign and were 33% too small, but are too few for a test. No shift at a vacancy or a hydride was checked.", "series": "XPS shifts: oxygen vacancies in amorphous In–Zn oxide (In:Zn = 1:2)", "cell": {"name": "cell 7, site 140", "atoms_with_no_defect": "In24 Zn48 O84", "side_Å": 12.44, "film's_density_g/cm³": 6.17}, "charge": "0", "metals_about_the_vacant_site_in_the_perfect_film": "In2Zn2", "atoms_within_4_Å_of_the_defect_or_described_below,_by_their_numbers_in_this_cell,_xyz_in_Å": "the vacant site: 0.00 0.00 0.00; Zn 66: 1.37 0.71 0.03; Zn 60: -0.98 0.96 0.85; In 6: 0.77 -1.20 1.76; O 99: 1.27 0.73 -1.91; In 21: -0.42 -0.38 -2.50; O 73: -0.99 -2.17 1.12; O 75: -2.71 0.12 0.92; Zn 44: 0.13 2.43 -1.55; O 124: 2.76 -0.34 0.95; O 101: -0.48 0.23 3.02; O 120: 0.65 -2.23 -2.04; O 132: 1.37 2.78 0.15; O 112: -1.38 1.58 -2.31; Zn 49: -2.62 -1.74 -0.01; Zn 33: -0.05 -3.16 -0.41; O 126: -2.21 -1.37 -1.94; O 129: -1.28 2.71 1.73; O 117: 1.58 -3.03 0.85; Zn 56: -2.51 -0.12 2.93; Zn 28: 2.52 -1.88 -2.34; Zn 24: 3.29 -2.19 0.43", "about_this_form": ["In r²SCAN this form's highest filled level lies 0.3 to 0.7 eV under the conduction edge. "], "atoms": [{"line": "O 1s of atom 112", "is": "the most changed O within 4 Å", "neighbours_(and_how_many_O_each_metal_has)": "Zn at 1.89 Å (4 O), Zn at 1.90 Å (4 O), In at 2.19 Å (5 O)", "from_the_defect_Å": 3.12, "in_the_perfect_film": "Zn at 1.90 Å (4 O), Zn at 1.98 Å (4 O), Zn at 2.22 Å (4 O), In at 2.32 Å (6 O)", "moved_from_there_Å": 0.47, "initial-state_shift_in_r²SCAN_eV": 0.07, "of_which_the_change_from_the_perfect_film_eV": -0.34, "shift_with_the_hole_eV": {"r²SCAN": -0.02, "LAK": -0.02, "HSE06": -0.04}}, {"line": "Zn 2p of atom 60", "is": "a metal with a share of the trapped electrons", "neighbours": "O at 1.92, 1.98 and 2.34 Å; nearest metal Zn at 2.51 Å", "from_the_defect_Å": 1.62, "in_the_perfect_film": "O at 1.91, 1.95, 1.96 and 2.22 Å; nearest metal Zn at 2.81 Å", "moved_from_there_Å": 0.79, "s_electrons_gained_in_r²SCAN": 0.09, "initial-state_shift_in_r²SCAN_eV": 0.86, "of_which_the_change_from_the_perfect_film_eV": 0.85, "shift_with_the_hole_eV": {"r²SCAN": 0.13, "LAK": 0.07, "HSE06": 0.05}}, {"line": "Zn 2p of atom 66", "is": "a metal with a share of the trapped electrons", "neighbours": "O at 1.94, 1.97 and 2.07 Å; nearest metal Zn at 2.51 Å", "from_the_defect_Å": 1.54, "in_the_perfect_film": "O at 1.89, 1.92, 1.98 and 2.08 Å; nearest metal Zn at 2.74 Å", "moved_from_there_Å": 0.53, "s_electrons_gained_in_r²SCAN": 0.06, "initial-state_shift_in_r²SCAN_eV": 1.04, "of_which_the_change_from_the_perfect_film_eV": 0.76, "shift_with_the_hole_eV": {"r²SCAN": 0.28, "LAK": 0.19, "HSE06": 0.21}}], "other_atoms_within_4_Å": {"columns": "the atom (and its neighbours), its distance from the defect in Å, its initial-state shift in r²SCAN, and the change in that from the perfect film, in eV", "rows": ["In 6 (5 O, was 6 O) 2.27 0.17 0.42", "O 99 (InZn3) 2.40 0.03 0.27", "In 21 (5 O, was 6 O) 2.56 0.12 0.24", "O 73 (InZn3) 2.63 -0.28 0.31", "O 75 (InZn3) 2.86 -0.24 0.05", "Zn 44 (4 O) 2.89 0.66 0.12", "O 124 (In2Zn2) 2.94 0.23 -0.12", "O 101 (InZn4, was InZn3) 3.07 0.25 0.09", "O 120 (InZn3) 3.09 0.39 0.07", "O 132 (In2Zn3) 3.10 0.45 0.09", "Zn 49 (5 O) 3.14 -0.27 0.04", "Zn 33 (4 O) 3.19 0.18 0.01", "O 126 (In2Zn2) 3.25 0.04 0.08", "O 129 (InZn3) 3.46 0.10 -0.09", "O 117 (InZn3) 3.52 -0.16 0.06", "Zn 56 (5 O, was 4 O) 3.86 -0.18 0.12", "Zn 28 (3 O) 3.92 0.71 -0.06", "Zn 24 (4 O) 3.97 0.09 -0.01"]}, "initial-state_shifts_in_r²SCAN_of_the_cell's_83_O": {"mean_change_from_the_perfect_film_of_the_11_within_4_Å_eV": 0.04, "greatest_eV": {"here": 0.53, "at_the_same_sites_in_the_perfect_film": 0.58}, "number_over_+0.8_eV": {"here": 0, "at_the_same_sites_in_the_perfect_film": 0}}, "mean_seconds_for_one_hole_on_16_vCPUs,_with_the_last_two_starting_from_r²SCAN's_orbitals": {"the start in PBEsol": 194, "r²SCAN": 371, "LAK": 350, "HSE06": 1913}, "run_times": ["r²SCAN ground state, with core levels and field gradients, in VASP, 2 runs (155 to 156 atoms): 590 to 1,095 s each on 16 vCPUs (AMD EPYC).", "single points with a core hole in r²SCAN, then LAK, then HSE06, in VASP, 3 runs (155 atoms): 2,040 to 3,695 s each on 16 vCPUs (AMD EPYC).", "LAK ground state, with core levels and field gradients, in VASP (155 atoms): 402 s on 16 vCPUs (AMD EPYC).", "HSE06 ground state, with core levels and field gradients, in VASP (155 atoms): 2,277 s on 16 vCPUs (AMD EPYC)."]}